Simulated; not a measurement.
{"formula": "Zr5Ti7O24", "space_group": "P2", "property": "infrared spectrum", "method": {"name": "r²SCAN, from the harmonic vibrations at Γ and the Born charges", "program": "dft", "known_error": "In our tests of r²SCAN on 200 measured infrared and Raman lines of 41 crystals, half of the frequencies were within 1.6% and nine in ten within 7%, soft ones worst, but no intensity was compared with a measurement."}, "notes": ["By symmetry, the optical modes are 51A + 54B, seen in both Raman and infrared spectra.", "Only a few kinds of bond are examined in naming a mode's motion, so it may also stretch others.", "The lines are at their harmonic, transverse frequencies. Stability away from Γ wasn't calculated. Intensities are areas, averaged over directions and for a mole of the formula as it's written. A relative one has the largest as 100. Brackets give the direction of the field that is absorbed. Only the main shares of the kinetic energy are given.", "The remaining notes are on the crystal's structure and ground state.", "In a wide-gap oxide of Ti, V, Nb, Ta, Mo or W, the gap in r²SCAN is typically 0 to 15% below the measured edge of absorption, by our tests."], "caution": "Some of these results are doubtful; see the notes after them.", "values": {"infrared_active_lines": 105, "strongest_line_cm-1": 391, "its_intensity_km_per_mol": 9531, "total_intensity_km_per_mol": 63898, "highest_polar_longitudinal_frequency_cm-1": 829, "lines": [{"frequency_cm-1": 39, "symmetry": "B (⊥ b)", "relative_intensity": 6, "raman_active": true, "kinetic_energy": "O 44%, Zr 41%, Ti 15%"}, {"frequency_cm-1": 58, "symmetry": "A (∥ b)", "relative_intensity": 0, "raman_active": true, "kinetic_energy": "Zr 55%, O 32%"}, {"frequency_cm-1": 68, "symmetry": "B (⊥ b)", "relative_intensity": 5, "raman_active": true, "kinetic_energy": "O 45%, Zr 34%, Ti 20%"}, {"frequency_cm-1": 80, "symmetry": "A (∥ b)", "relative_intensity": 0, "raman_active": true, "kinetic_energy": "Zr 39%, O 33%, Ti 28%"}, {"frequency_cm-1": 82, "symmetry": "B (⊥ b)", "relative_intensity": 11, "raman_active": true, "kinetic_energy": "O 60%, Zr 31%"}, {"frequency_cm-1": 88, "symmetry": "B (⊥ b)", "relative_intensity": 1, "raman_active": true, "kinetic_energy": "Zr 63%, Ti 18%, O 18%"}, {"frequency_cm-1": 107, "symmetry": "A (∥ b)", "relative_intensity": 0, "raman_active": true, "kinetic_energy": "Zr 50%, O 30%, Ti 19%"}, {"frequency_cm-1": 118, "symmetry": "B (⊥ b)", "relative_intensity": 3, "raman_active": true, "kinetic_energy": "Zr 50%, O 37%"}, {"frequency_cm-1": 129, "symmetry": "A (∥ b)", "relative_intensity": 0, "raman_active": true, "kinetic_energy": "Ti 45%, Zr 28%, O 27%"}, {"frequency_cm-1": 131, "symmetry": "B (⊥ b)", "relative_intensity": 8, "raman_active": true, "kinetic_energy": "Zr 47%, O 30%, Ti 23%"}, {"frequency_cm-1": 135, "symmetry": "A (∥ b)", "relative_intensity": 0, "raman_active": true, "kinetic_energy": "Zr 42%, Ti 32%, O 27%"}, {"frequency_cm-1": 146, "symmetry": "B (⊥ b)", "relative_intensity": 7, "raman_active": true, "kinetic_energy": "Zr 43%, Ti 30%, O 27%"}, {"frequency_cm-1": 155, "symmetry": "A (∥ b)", "relative_intensity": 1, "raman_active": true, "kinetic_energy": "O 65%, Zr 27%"}, {"frequency_cm-1": 168, "symmetry": "B (⊥ b)", "relative_intensity": 0, "raman_active": true, "kinetic_energy": "Zr 48%, O 28%, Ti 24%"}, {"frequency_cm-1": 177, "symmetry": "A (∥ b)", "relative_intensity": 0, "raman_active": true, "kinetic_energy": "Zr 62%, O 21%, Ti 17%"}, {"frequency_cm-1": 178, "symmetry": "B (⊥ b)", "relative_intensity": 0, "raman_active": true, "kinetic_energy": "Zr 58%, Ti 23%, O 19%"}, {"frequency_cm-1": 183, "symmetry": "A (∥ b)", "relative_intensity": 0, "raman_active": true, "kinetic_energy": "O 61%, Ti 24%, Zr 15%"}, {"frequency_cm-1": 187, "symmetry": "B (⊥ b)", "relative_intensity": 6, "raman_active": true, "kinetic_energy": "Ti 48%, Zr 29%, O 24%"}, {"frequency_cm-1": 193, "symmetry": "B (⊥ b)", "relative_intensity": 5, "raman_active": true, "kinetic_energy": "Zr 43%, Ti 32%, O 25%"}, {"frequency_cm-1": 198, "symmetry": "A (∥ b)", "relative_intensity": 0, "raman_active": true, "kinetic_energy": "Ti 57%, Zr 25%, O 17%"}, {"frequency_cm-1": 204, "symmetry": "B (⊥ b)", "relative_intensity": 0, "raman_active": true, "kinetic_energy": "Ti 50%, Zr 28%, O 22%"}, {"frequency_cm-1": 210, "symmetry": "A (∥ b)", "relative_intensity": 4, "raman_active": true, "kinetic_energy": "O 47%, Zr 29%, Ti 25%"}, {"frequency_cm-1": 211, "symmetry": "B (⊥ b)", "relative_intensity": 11, "raman_active": true, "kinetic_energy": "O 64%, Zr 22%"}, {"frequency_cm-1": 221, "symmetry": "B (⊥ b)", "relative_intensity": 19, "raman_active": true, "kinetic_energy": "O 70%, Ti 18%"}, {"frequency_cm-1": 223, "symmetry": "A (∥ b)", "relative_intensity": 3, "raman_active": true, "kinetic_energy": "Ti 72%, O 23%"}, {"frequency_cm-1": 227, "symmetry": "B (⊥ b)", "relative_intensity": 9, "raman_active": true, "kinetic_energy": "O 77%"}, {"frequency_cm-1": 230, "symmetry": "A (∥ b)", "relative_intensity": 0, "raman_active": true, "kinetic_energy": "Ti 50%, O 46%"}, {"frequency_cm-1": 232, "symmetry": "B (⊥ b)", "relative_intensity": 1, "raman_active": true, "kinetic_energy": "O 78%, Ti 18%"}, {"frequency_cm-1": 236, "symmetry": "A (∥ b)", "relative_intensity": 0, "raman_active": true, "kinetic_energy": "O 72%, Zr 16%"}, {"frequency_cm-1": 246, "symmetry": "B (⊥ b)", "relative_intensity": 22, "raman_active": true, "kinetic_energy": "Ti 47%, O 35%, Zr 18%"}, {"frequency_cm-1": 263, "symmetry": "B (⊥ b)", "relative_intensity": 1, "raman_active": true, "kinetic_energy": "O 59%, Ti 30%"}, {"frequency_cm-1": 264, "symmetry": "A (∥ b)", "relative_intensity": 0, "raman_active": true, "kinetic_energy": "O 77%"}, {"frequency_cm-1": 270, "symmetry": "B (⊥ b)", "relative_intensity": 18, "raman_active": true, "kinetic_energy": "O 63%, Zr 21%, Ti 15%"}, {"frequency_cm-1": 274, "symmetry": "B (⊥ b)", "relative_intensity": 35, "raman_active": true, "kinetic_energy": "O 70%, Ti 20%"}, {"frequency_cm-1": 277, "symmetry": "A (∥ b)", "relative_intensity": 3, "raman_active": true, "kinetic_energy": "O 79%"}, {"frequency_cm-1": 285, "symmetry": "B (⊥ b)", "relative_intensity": 8, "raman_active": true, "kinetic_energy": "Ti 49%, O 41%"}, {"frequency_cm-1": 287, "symmetry": "A (∥ b)", "relative_intensity": 0, "raman_active": true, "kinetic_energy": "O 71%"}, {"frequency_cm-1": 298, "symmetry": "B (⊥ b)", "relative_intensity": 3, "raman_active": true, "kinetic_energy": "O 59%, Ti 31%"}, {"frequency_cm-1": 299, "symmetry": "A (∥ b)", "relative_intensity": 39, "raman_active": true, "kinetic_energy": "O 56%, Ti 38%"}, {"frequency_cm-1": 308, "symmetry": "A (∥ b)", "relative_intensity": 0, "raman_active": true, "kinetic_energy": "O 57%, Ti 32%"}, {"frequency_cm-1": 312, "symmetry": "A (∥ b)", "relative_intensity": 6, "raman_active": true, "kinetic_energy": "O 60%, Ti 29%"}, {"frequency_cm-1": 321, "symmetry": "A (∥ b)", "relative_intensity": 0, "raman_active": true, "kinetic_energy": "O 70%, Ti 18%"}, {"frequency_cm-1": 325, "symmetry": "B (⊥ b)", "relative_intensity": 10, "raman_active": true, "kinetic_energy": "Ti 51%, O 41%"}, {"frequency_cm-1": 330, "symmetry": "B (⊥ b)", "relative_intensity": 0, "raman_active": true, "kinetic_energy": "O 81%"}, {"frequency_cm-1": 334, "symmetry": "A (∥ b)", "relative_intensity": 0, "raman_active": true, "kinetic_energy": "O 61%, Ti 35%"}, {"frequency_cm-1": 336, "symmetry": "B (⊥ b)", "relative_intensity": 0, "raman_active": true, "kinetic_energy": "O 85%"}, {"frequency_cm-1": 337, "symmetry": "A (∥ b)", "relative_intensity": 0, "raman_active": true, "kinetic_energy": "O 71%, Ti 21%"}, {"frequency_cm-1": 340, "symmetry": "B (⊥ b)", "relative_intensity": 3, "raman_active": true, "kinetic_energy": "O 65%, Ti 29%", "motion": "stretches Ti–O"}, {"frequency_cm-1": 343, "symmetry": "A (∥ b)", "relative_intensity": 0, "raman_active": true, "kinetic_energy": "O 75%, Ti 19%"}, {"frequency_cm-1": 351, "symmetry": "B (⊥ b)", "relative_intensity": 1, "raman_active": true, "kinetic_energy": "O 54%, Ti 33%"}, {"frequency_cm-1": 351, "symmetry": "A (∥ b)", "relative_intensity": 3, "raman_active": true, "kinetic_energy": "O 81%, Ti 16%"}, {"frequency_cm-1": 362, "symmetry": "B (⊥ b)", "relative_intensity": 8, "raman_active": true, "kinetic_energy": "O 58%, Ti 27%"}, {"frequency_cm-1": 365, "symmetry": "A (∥ b)", "relative_intensity": 0, "raman_active": true, "kinetic_energy": "O 47%, Ti 44%"}, {"frequency_cm-1": 367, "symmetry": "B (⊥ b)", "relative_intensity": 6, "raman_active": true, "kinetic_energy": "O 65%, Ti 26%"}, {"frequency_cm-1": 375, "symmetry": "A (∥ b)", "relative_intensity": 0, "raman_active": true, "kinetic_energy": "Ti 50%, O 42%"}, {"frequency_cm-1": 382, "symmetry": "A (∥ b)", "relative_intensity": 1, "raman_active": true, "kinetic_energy": "O 89%"}, {"frequency_cm-1": 388, "symmetry": "B (⊥ b)", "relative_intensity": 20, "raman_active": true, "kinetic_energy": "O 63%, Ti 26%"}, {"frequency_cm-1": 391, "symmetry": "B (⊥ b)", "relative_intensity": 100, "raman_active": true, "kinetic_energy": "O 75%", "motion": "stretches Ti–O"}, {"frequency_cm-1": 402, "symmetry": "A (∥ b)", "relative_intensity": 0, "raman_active": true, "kinetic_energy": "O 84%", "motion": "stretches Ti–O"}, {"frequency_cm-1": 406, "symmetry": "B (⊥ b)", "relative_intensity": 4, "raman_active": true, "kinetic_energy": "O 86%", "motion": "stretches Ti–O"}, {"frequency_cm-1": 408, "symmetry": "A (∥ b)", "relative_intensity": 66, "raman_active": true, "kinetic_energy": "O 81%, Ti 17%", "motion": "stretches Ti–O"}, {"frequency_cm-1": 412, "symmetry": "B (⊥ b)", "relative_intensity": 28, "raman_active": true, "kinetic_energy": "O 81%", "motion": "stretches Ti–O"}, {"frequency_cm-1": 418, "symmetry": "A (∥ b)", "relative_intensity": 1, "raman_active": true, "kinetic_energy": "O 94%", "motion": "stretches Ti–O"}, {"frequency_cm-1": 428, "symmetry": "A (∥ b)", "relative_intensity": 2, "raman_active": true, "kinetic_energy": "O 92%"}, {"frequency_cm-1": 429, "symmetry": "B (⊥ b)", "relative_intensity": 22, "raman_active": true, "kinetic_energy": "O 70%, Ti 25%"}, {"frequency_cm-1": 438, "symmetry": "B (⊥ b)", "relative_intensity": 1, "raman_active": true, "kinetic_energy": "O 90%"}, {"frequency_cm-1": 442, "symmetry": "A (∥ b)", "relative_intensity": 20, "raman_active": true, "kinetic_energy": "O 93%"}, {"frequency_cm-1": 447, "symmetry": "B (⊥ b)", "relative_intensity": 15, "raman_active": true, "kinetic_energy": "O 85%"}, {"frequency_cm-1": 449, "symmetry": "A (∥ b)", "relative_intensity": 0, "raman_active": true, "kinetic_energy": "O 76%, Ti 19%"}, {"frequency_cm-1": 454, "symmetry": "B (⊥ b)", "relative_intensity": 19, "raman_active": true, "kinetic_energy": "O 58%, Ti 29%"}, {"frequency_cm-1": 468, "symmetry": "A (∥ b)", "relative_intensity": 0, "raman_active": true, "kinetic_energy": "O 71%, Ti 27%", "motion": "stretches Ti–O"}, {"frequency_cm-1": 478, "symmetry": "B (⊥ b)", "relative_intensity": 23, "raman_active": true, "kinetic_energy": "O 80%, Ti 17%", "motion": "stretches Ti–O"}, {"frequency_cm-1": 482, "symmetry": "B (⊥ b)", "relative_intensity": 12, "raman_active": true, "kinetic_energy": "O 89%", "motion": "stretches Ti–O"}, {"frequency_cm-1": 484, "symmetry": "B (⊥ b)", "relative_intensity": 4, "raman_active": true, "kinetic_energy": "O 93%", "motion": "stretches Ti–O"}, {"frequency_cm-1": 487, "symmetry": "A (∥ b)", "relative_intensity": 0, "raman_active": true, "kinetic_energy": "O 91%", "motion": "stretches Ti–O"}, {"frequency_cm-1": 495, "symmetry": "B (⊥ b)", "relative_intensity": 2, "raman_active": true, "kinetic_energy": "O 90%", "motion": "stretches Ti–O"}, {"frequency_cm-1": 499, "symmetry": "A (∥ b)", "relative_intensity": 0, "raman_active": true, "kinetic_energy": "O 89%"}, {"frequency_cm-1": 501, "symmetry": "B (⊥ b)", "relative_intensity": 7, "raman_active": true, "kinetic_energy": "O 82%", "motion": "stretches Ti–O"}, {"frequency_cm-1": 508, "symmetry": "A (∥ b)", "relative_intensity": 0, "raman_active": true, "kinetic_energy": "O 83%", "motion": "stretches Ti–O"}, {"frequency_cm-1": 522, "symmetry": "A (∥ b)", "relative_intensity": 0, "raman_active": true, "kinetic_energy": "O 94%", "motion": "stretches Ti–O"}, {"frequency_cm-1": 524, "symmetry": "B (⊥ b)", "relative_intensity": 4, "raman_active": true, "kinetic_energy": "O 87%", "motion": "stretches Ti–O"}, {"frequency_cm-1": 532, "symmetry": "B (⊥ b)", "relative_intensity": 22, "raman_active": true, "kinetic_energy": "O 64%, Ti 29%", "motion": "stretches Ti–O"}, {"frequency_cm-1": 539, "symmetry": "A (∥ b)", "relative_intensity": 0, "raman_active": true, "kinetic_energy": "O 88%", "motion": "stretches Ti–O"}, {"frequency_cm-1": 540, "symmetry": "B (⊥ b)", "relative_intensity": 4, "raman_active": true, "kinetic_energy": "O 88%"}, {"frequency_cm-1": 546, "symmetry": "A (∥ b)", "relative_intensity": 0, "raman_active": true, "kinetic_energy": "O 92%"}, {"frequency_cm-1": 556, "symmetry": "A (∥ b)", "relative_intensity": 0, "raman_active": true, "kinetic_energy": "O 87%", "motion": "stretches Ti–O"}, {"frequency_cm-1": 556, "symmetry": "B (⊥ b)", "relative_intensity": 4, "raman_active": true, "kinetic_energy": "O 81%, Ti 17%", "motion": "stretches Ti–O"}, {"frequency_cm-1": 576, "symmetry": "B (⊥ b)", "relative_intensity": 0, "raman_active": true, "kinetic_energy": "O 93%", "motion": "stretches Ti–O"}, {"frequency_cm-1": 578, "symmetry": "A (∥ b)", "relative_intensity": 0, "raman_active": true, "kinetic_energy": "O 90%", "motion": "stretches Ti–O"}, {"frequency_cm-1": 595, "symmetry": "A (∥ b)", "relative_intensity": 0, "raman_active": true, "kinetic_energy": "O 88%", "motion": "stretches Ti–O"}, {"frequency_cm-1": 596, "symmetry": "B (⊥ b)", "relative_intensity": 3, "raman_active": true, "kinetic_energy": "O 92%", "motion": "stretches Ti–O"}, {"frequency_cm-1": 610, "symmetry": "A (∥ b)", "relative_intensity": 0, "raman_active": true, "kinetic_energy": "O 92%", "motion": "stretches Ti–O"}, {"frequency_cm-1": 623, "symmetry": "B (⊥ b)", "relative_intensity": 0, "raman_active": true, "kinetic_energy": "O 91%", "motion": "stretches Ti–O"}, {"frequency_cm-1": 634, "symmetry": "A (∥ b)", "relative_intensity": 0, "raman_active": true, "kinetic_energy": "O 99%"}, {"frequency_cm-1": 639, "symmetry": "B (⊥ b)", "relative_intensity": 0, "raman_active": true, "kinetic_energy": "O 92%", "motion": "stretches Ti–O"}, {"frequency_cm-1": 710, "symmetry": "A (∥ b)", "relative_intensity": 0, "raman_active": true, "kinetic_energy": "O 98%", "motion": "stretches Ti–O"}, {"frequency_cm-1": 718, "symmetry": "B (⊥ b)", "relative_intensity": 0, "raman_active": true, "kinetic_energy": "O 97%", "motion": "stretches Ti–O"}, {"frequency_cm-1": 720, "symmetry": "A (∥ b)", "relative_intensity": 3, "raman_active": true, "kinetic_energy": "O 99%", "motion": "stretches Ti–O"}, {"frequency_cm-1": 749, "symmetry": "A (∥ b)", "relative_intensity": 0, "raman_active": true, "kinetic_energy": "O 86%", "motion": "stretches Ti–O"}, {"frequency_cm-1": 752, "symmetry": "B (⊥ b)", "relative_intensity": 0, "raman_active": true, "kinetic_energy": "O 90%", "motion": "stretches Ti–O"}, {"frequency_cm-1": 764, "symmetry": "A (∥ b)", "relative_intensity": 0, "raman_active": true, "kinetic_energy": "O 97%", "motion": "stretches Ti–O"}, {"frequency_cm-1": 777, "symmetry": "B (⊥ b)", "relative_intensity": 0, "raman_active": true, "kinetic_energy": "O 82%", "motion": "stretches Ti–O"}, {"frequency_cm-1": 784, "symmetry": "B (⊥ b)", "relative_intensity": 0, "raman_active": true, "kinetic_energy": "O 91%", "motion": "stretches Ti–O"}, {"frequency_cm-1": 797, "symmetry": "A (∥ b)", "relative_intensity": 0, "raman_active": true, "kinetic_energy": "O 96%", "motion": "stretches Ti–O"}, {"frequency_cm-1": 811, "symmetry": "A (∥ b)", "relative_intensity": 0, "raman_active": true, "kinetic_energy": "O 72%, Ti 26%", "motion": "stretches Ti–O"}]}, "structure": {"cell": {"a": 4.804, "b": 5.488, "c": 14.972, "beta": 92.28}, "sites": [["Zr", "1a", 0, 0, 0], ["Zr", "1b", 0, 0.4078, 0.5], ["Zr", "1c", 0.5, 0.4903, 0], ["Zr", "2e", 0.0207, 0.9733, 0.3349], ["Ti", "1d", 0.5, 0.8621, 0.5], ["Ti", "2e", 0.024, 0.382, 0.1716], ["Ti", "2e", 0.4742, 0.5033, 0.6698], ["Ti", "2e", 0.4783, 0.8814, 0.834], ["O", "2e", 0.1919, 0.3035, 0.9349], ["O", "2e", 0.197, 0.0775, 0.7815], ["O", "2e", 0.2201, 0.2861, 0.6152], ["O", "2e", 0.2209, 0.5853, 0.7682], ["O", "2e", 0.2464, 0.0836, 0.4479], ["O", "2e", 0.2574, 0.3019, 0.276], ["O", "2e", 0.2423, 0.7638, 0.5922], ["O", "2e", 0.2741, 0.0939, 0.1084], ["O", "2e", 0.2714, 0.588, 0.113], ["O", "2e", 0.2812, 0.7942, 0.9378], ["O", "2e", 0.2915, 0.5891, 0.4279], ["O", "2e", 0.3386, 0.8048, 0.2728]], "relaxed_in": "r²SCAN", "starting_structure": "a calculated one from the Alexandria database"}, "ground_state": {"method": "r²SCAN", "program": "dft", "energy_above_hull_meV_per_atom": 27, "magnetic_order": "none"}, "notes_on_the_results": {"notes": ["The Born charges, as means over directions and each element's atoms, are 5.87 for Zr, 5.67 for Ti and −2.88 for O. A line's dipole needn't follow from the mean Born charges, since their principal values run from −5.01 to −1.19 for O.", "In this method a strain lowers the structure's energy, so it is mechanically unstable, and these values are for it undistorted.", "The remaining notes are on the crystal's structure and ground state.", "Another structure of this formula, one from the Materials Project in space group Pc, lies 13 meV per atom below the crystal."]}, "run_times": {"this_property": ["r²SCAN DFPT Γ-point phonons, permittivity and Born charges with their ground state (36 atoms, 24 k-points, further k-points of its own for the field's response): 2.1 min on 16 vCPUs (AMD EPYC).", "r²SCAN DFPT Γ-point phonons with their ground state (36 atoms, 100 k-points): 4.2 min on 16 vCPUs (AMD EPYC).", "Together these used 1.7 vCPU-hours."]}}